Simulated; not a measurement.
{"formula": "Ca2Ir3Ga9", "space_group": "C2/c", "property": "orbital make-up of the electronic states", "method": {"name": "r²SCAN, with Löwdin's projections of the states", "program": "our DFT code", "known_error": "In our tests on 61 crystals, our DFT code and VASP agreed within 0.05 eV on a centre and 1 point on a share nine times in ten, but another choice of orbitals often changes a share by 10 to 60% of itself, and typically moves a centre by 0.1 eV, or by 0.3 for an early metal's d and 0.7 for a metal's p."}, "notes": ["Our DFT code projects the states on free atoms' orbitals, made orthogonal by Löwdin's method, and our own script averages over energy, so counts and shares are approximate.", "A shell's centre is the mean energy of the middle 80% of its filled states, over all its element's atoms, and its marks are the means around their 10% and 90% points. Its count includes its share of the bonds, so a formally empty shell has one too.", "Energies are from the Fermi level, and states are counted down to −12 eV, or −17 for Ga 4s and Ga 4p. A shell may have gaps between its marks, so its centre is a mean and needn't be a level. Weight in a distant band can pull a mark far out, and the centre too.", "Densities of states are of both spins, and are converged to about 5%, except beside narrow peaks and in dips. Those at the Fermi level are averaged over about 0.1 eV, so beside a steep edge they take in its tail.", "The rest of the states lies in shells that aren't named, such as most elements' outer s, or in no orbital, as between the atoms. Most metals' empty p shells aren't projected on, so their neighbours' counts and shares take in part of that weight.", "The empty d shell of Ca is projected on for the shares, and not for the counts.", "The d shell of Ca is wide enough to take in part of the neighbours' states, so its weight at the Fermi level can be too high.", "These states are calculated without spin–orbit coupling, which would split Ir 5d."], "values": {"filled_shells": {"Ir 5d": {"electrons_per_atom": 8.1, "centre_eV": -3.0, "lower_mark_eV": -5.3, "upper_mark_eV": -1.3}, "Ga 4s": {"electrons_per_atom": 1.1, "centre_eV": -6.76, "lower_mark_eV": -10.2, "upper_mark_eV": -2.4}, "Ga 4p": {"electrons_per_atom": 2.2, "centre_eV": -3.8, "lower_mark_eV": -8.6, "upper_mark_eV": -0.8}}, "states_at_the_fermi_level_per_eV_per_atom": 0.33, "mean_states_per_eV_per_atom_in_ranges_from_the_fermi_level": {"−1.5 to 0 eV": 0.42, "−0.3 to 0 eV": 0.28, "0 to 0.3 eV": 0.34, "0 to 1.5 eV": 0.18}, "shares_at_the_fermi_level_percent": {"Ga 4p": 48, "Ir 5d": 24, "Ca 3d": 16, "Ga 4s": 7, "the rest": 5}, "states_at_the_fermi_level_per_eV_per_atom_of_its_element": {"Ca 3d": 0.37, "Ir 5d": 0.38, "Ga 4s": 0.036, "Ga 4p": 0.25}}, "structure": {"cell": {"a": 12.994, "b": 7.472, "c": 10.598, "beta": 114.04}, "sites": [["Ca", "8f", 0.1676, 0.0832, 0.2496], ["Ir", "4c", 0.25, 0.25, 0], ["Ir", "8f", 0.0861, 0.2419, 0.5003], ["Ga", "4e", 0, 0.3734, 0.25], ["Ga", "8f", 0.059, 0.0871, 0.9263], ["Ga", "8f", 0.1029, 0.4175, 0.064], ["Ga", "8f", 0.1031, 0.3144, 0.7488], ["Ga", "8f", 0.224, 0.4183, 0.4281]], "relaxed_in": "r²SCAN", "starting_structure": "a calculated one from the Alexandria database"}, "ground_state": {"method": "r²SCAN", "program": "our DFT code", "energy_above_hull_meV_per_atom": 0, "magnetic_order": "none"}, "notes_on_the_results": {"notes": ["Within 1.5 eV of the Fermi level the density of states, per eV and atom and averaged over about 0.1 eV, is highest (0.57) at −1.45 eV. Within 1.5 eV of the Fermi level it is lowest (0.069) at +1.35 eV."]}, "run_times": {"this_property": ["Our DFT code, r²SCAN single point with density of states, 2 runs (28 atoms, 144 k-points, 847-point k-mesh for the density of states): 5.3 to 5.8 min each on 16 vCPUs (Intel Xeon).", "Of these, the runs added for the analysis of the shells (methods run: r²SCAN) used 93 vCPU-minutes.", "Of these, the runs added for the analysis of the Fermi level (methods run: r²SCAN) used 85 vCPU-minutes.", "A calculation may also rest on runs that weren't added for it."]}}